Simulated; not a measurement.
{"material": "amorphous Si₀.₈Hf₀.₂O₂ on monolayer MoS₂", "family": "amorphous insulators on monolayer channels", "design": {"channel": "MoS2", "host": "Si", "guest": "Hf", "share": 0.2, "nitrogen": 0}, "what": "one periodic stack of amorphous Si₀.₈Hf₀.₂O₂ and monolayer MoS₂, with two interfaces", "formula": "Hf8Mo12H8O84S24Si32", "method": "A stack is periodic, with one perfect trigonal prismatic sheet of 12 formula units between the two faces of a film of the insulator. The film was melted and quenched alone by the learned potential PET-MAD, with every mass set to 25 u, and four hydrogens on each face, which extra anions balance (two H₂O in an oxide). Restraints kept it within 21 Å, the anions apart, and each hydrogen on an anion near its face. That potential, with D3's dispersion, laid the sheet on the film and set the stack's height. Then r²SCAN+rVV10 relaxed its atoms for up to about eight steps at Γ, and r²SCAN at one other k-point lined up the sheet and the film's middle by the potentials at their atoms. The insulator's edges are medians over 6 cells of the glass alone, which PET-MAD quenched and r²SCAN relaxed. They are from PBE0 with 1/ε∞ of exact exchange, in one snapshot of PET-MAD's zero-point and 300 K vibrations. The sheet is cut from the 2H crystal, as r²SCAN+rVV10 relaxes that. Its edges are the free sheet's in HSE06, each moved as spin–orbit coupling moves r²SCAN's. The code is our DFT code, but for the crystal, the spin–orbit shifts and the glass's ε∞, which are VASP's.", "check_against_measurements": {"summary": "This method failed its check, against 20 barriers for holes by photoemission on MoS₂ and WS₂ of one or more layers. A change of insulator was 1.31 eV off (root mean square), where 0.5 was allowed and predicting no change gives 1.28. The values were 1.0 eV off, and the worst, one each of TiO₂ and ZnO, 2.5 eV. Three changes of channel on silica were 0.95 eV off, against 0.57. Six conduction edges by internal photoemission were from 0.4 eV too low to 1.4 eV too high. These figures are from before hydrogen was tethered to the anions in the melt. The channel's gap, which the barrier for electrons subtracts, is unchecked, as are the density, the permittivity and the bonds.", "properties": {}}, "caveats": ["The barriers rest on the dipoles of the film's faces, which the potential and the assumed amount of hydrogen set, and the standard errors leave that out. The potential feels no long-range field, and nothing keeps a film unpolarised. So a stack's barriers are for the film's middle, between faces whose own can differ by 2 eV. An insulator that is grown on a sheet may meet it quite differently, and its screening of the sheet's gap isn't included.", "A stack has a gap if r²SCAN gives it over 0.3 eV at its one k-point. The others are averaged in, and the mean is unsound if they are the majority.", "By our own rule, a cell is partly crystallised if its cations' strongest Bragg peak is over half a perfect crystal's. Glassy ones have 0.15 to 0.4 of it, and some lie between.", "The hybrid's gaps of these glasses can miss those of real films by about 2 eV either way. Silica's is 9.9 eV against a measured 8.9 (Afanas'ev and Stesmans, 2000).", "The quick quench leaves defects in some films, such as molecules of water, or silicon with under four anions."], "against_photoemission": "This very pair wasn't compared. In the check's SiO₂ on monolayer MoS₂, the insulator's conduction edge over the channel's valence edge is 1.41 eV above one group's measured value. In the check's SiO₂ on multilayer MoS₂, the insulator's conduction edge over the channel's valence edge is 0.97 eV above one group's measured value. This design may miss by another amount.", "this_stack": {"electron_barrier_ev": 2.262, "hole_barrier_ev": 4.605, "r2scan_gap_at_one_k_point_ev": 2.119}, "mean_of_all_stacks": {"electron_barrier_ev": 3.013, "hole_barrier_ev": 3.854, "percent_with_a_gap": 100.0}, "partly_crystallised": false, "strongest_bragg_peak_of_the_cations": 0.286, "closest_pair_across_without_hydrogen": {"atoms": "S–O", "angstrom": 3.04}, "hydrogens_on_no_anion": 0, "oxygens_with_two_or_more_hydrogens": 0, "silicons_with_under_four_anions": 0, "quench_ps": 13.8, "structure_from_learned_potential": {"lattice_angstrom": [[11.0, 0.0, 0.0], [-5.5, 9.526, 0.0], [0.0, 0.0, 27.803]], "sites_fractional": [["Mo", 0.1538, 0.6808, 0.0619], ["S", 0.8214, 0.3469, 0.0057], ["S", 0.8219, 0.3483, 0.1176], ["Mo", 0.3202, 0.0138, 0.0619], ["S", 0.9879, 0.6813, 0.0057], ["S", 0.9862, 0.6818, 0.117], ["Mo", 0.1546, 0.1807, 0.0617], ["S", 0.8226, 0.8492, 0.0058], ["S", 0.8208, 0.8469, 0.1174], ["Mo", 0.3208, 0.5135, 0.0616], ["S", 0.9881, 0.1809, 0.006], ["S", 0.9886, 0.1815, 0.1178], ["Mo", 0.4876, 0.8479, 0.0615], ["S", 0.1538, 0.514, 0.006], ["S", 0.1545, 0.514, 0.1177], ["Mo", 0.4874, 0.3484, 0.0617], ["S", 0.1549, 0.0146, 0.0057], ["S", 0.1539, 0.0143, 0.1177], ["Mo", 0.6545, 0.6809, 0.061], ["S", 0.3208, 0.3471, 0.0058], ["S", 0.3211, 0.3478, 0.1178], ["Mo", 0.8221, 0.0144, 0.062], ["S", 0.4867, 0.6809, 0.0055], ["S", 0.4884, 0.6818, 0.1168], ["Mo", 0.6556, 0.1809, 0.0618], ["S", 0.32, 0.847, 0.006], ["S", 0.3209, 0.8479, 0.1178], ["Mo", 0.8201, 0.5139, 0.0613], ["S", 0.4883, 0.1816, 0.0066], ["S", 0.4882, 0.1817, 0.1175], ["Mo", 0.988, 0.8485, 0.0614], ["S", 0.6538, 0.5137, 0.0053], ["S", 0.6534, 0.5153, 0.117], ["Mo", 0.9878, 0.3472, 0.0617], ["S", 0.6561, 0.0143, 0.0062], ["S", 0.6545, 0.0138, 0.1177], ["Si", 0.128, 0.5101, 0.3934], ["O", 0.6817, 0.7208, 0.9036], ["O", 0.5191, 0.7285, 0.4359], ["Si", 0.8065, 0.0123, 0.4531], ["O", 0.1539, 0.9049, 0.2461], ["O", 0.02, 0.86, 0.3796], ["O", 0.5866, 0.5858, 0.7625], ["O", 0.647, 0.5606, 0.2803], ["Si", 0.7488, 0.6892, 0.7797], ["Si", 0.1512, 0.2524, 0.5566], ["O", 0.5302, 0.3378, 0.5472], ["Si", 0.8998, 0.5241, 0.8034], ["O", 0.4936, 0.6838, 0.3011], ["O", 0.54, 0.2079, 0.6501], ["O", 0.1908, 0.3172, 0.6107], ["Si", 0.8053, 0.3857, 0.3568], ["O", 0.3058, 0.8871, 0.7487], ["Si", 0.6286, 0.2645, 0.6998], ["O", 0.4236, 0.5889, 0.6158], ["O", 0.611, 0.8187, 0.6623], ["O", 0.0963, 0.7298, 0.4884], ["Hf", 0.8457, 0.9027, 0.5597], ["Si", 0.9205, 0.4328, 0.6577], ["Si", 0.4885, 0.8372, 0.6854], ["O", 0.932, 0.4699, 0.8553], ["O", 0.0175, 0.0934, 0.5566], ["O", 0.9231, 0.8117, 0.5216], ["Si", 0.8543, 0.3052, 0.8348], ["O", 0.4257, 0.9947, 0.2593], ["Si", 0.3354, 0.4161, 0.3558], ["Si", 0.4706, 0.9872, 0.762], ["Si", 0.1252, 0.8944, 0.6251], ["Si", 0.0877, 0.7407, 0.2616], ["O", 0.7543, 0.8099, 0.8137], ["O", 0.7295, 0.9173, 0.4997], ["O", 0.9468, 0.4072, 0.6015], ["O", 0.2822, 0.0621, 0.3205], ["O", 0.1987, 0.7342, 0.2991], ["Si", 0.8739, 0.4213, 0.5524], ["O", 0.7645, 0.8137, 0.3556], ["O", 0.2522, 0.5061, 0.3612], ["Hf", 0.2657, 0.4739, 0.6571], ["O", 0.7887, 0.3014, 0.6852], ["O", 0.8979, 0.9767, 0.8837], ["O", 0.0802, 0.4934, 0.6808], ["O", 0.5044, 0.5157, 0.379], ["O", 0.5486, 0.1427, 0.7392], ["O", 0.3034, 0.672, 0.5075], ["O", 0.4699, 0.0707, 0.5701], ["O", 0.9326, 0.4181, 0.4991], ["O", 0.7811, 0.4234, 0.3035], ["Hf", 0.5053, 0.7292, 0.5071], ["Si", 0.8649, 0.8128, 0.3981], ["Hf", 0.8493, 0.7119, 0.6649], ["Si", 0.0076, 0.3318, 0.4822], ["O", 0.5463, 0.9077, 0.7373], ["O", 0.4655, 0.5571, 0.216], ["O", 0.4897, 0.5508, 0.5218], ["O", 0.8445, 0.7575, 0.7323], ["O", 0.7519, 0.2172, 0.3571], ["O", 0.3374, 0.6877, 0.6923], ["Si", 0.305, 0.0362, 0.2639], ["O", 0.874, 0.5503, 0.6596], ["O", 0.2899, 0.0694, 0.4352], ["O", 0.5232, 0.406, 0.4578], ["O", 0.2013, 0.6658, 0.4166], ["O", 0.0363, 0.6193, 0.7706], ["Si", 0.4514, 0.3925, 0.5115], ["Si", 0.6297, 0.0637, 0.3728], ["Si", 0.4341, 0.0587, 0.6269], ["O", 0.7753, 0.4964, 0.2134], ["O", 0.7186, 0.1935, 0.8652], ["O", 0.8878, 0.575, 0.5524], ["Si", 0.5392, 0.4937, 0.7132], ["Hf", 0.1685, 0.7082, 0.7183], ["Si", 0.5868, 0.0337, 0.8661], ["O", 0.6103, 0.807, 0.5718], ["O", 0.4922, 0.0142, 0.9131], ["O", 0.6955, 0.9957, 0.4108], ["O", 0.4453, 0.9316, 0.6515], ["O", 0.7014, 0.4176, 0.391], ["Hf", 0.3925, 0.8039, 0.2754], ["O", 0.7575, 0.6583, 0.4238], ["O", 0.9288, 0.686, 0.2806], ["O", 0.6231, 0.5967, 0.6678], ["O", 0.4905, 0.0014, 0.819], ["O", 0.9035, 0.9529, 0.4315], ["O", 0.5589, 0.9275, 0.3367], ["O", 0.3706, 0.8957, 0.4646], ["O", 0.3556, 0.7163, 0.2163], ["O", 0.3734, 0.4141, 0.2999], ["Hf", 0.5741, 0.7647, 0.3686], ["O", 0.2864, 0.278, 0.5227], ["O", 0.7482, 0.7256, 0.6039], ["O", 0.6064, 0.3922, 0.7172], ["O", 0.724, 0.2795, 0.5545], ["O", 0.5369, 0.1618, 0.4838], ["O", 0.8067, 0.599, 0.8083], ["Si", 0.5632, 0.2121, 0.5392], ["Si", 0.0069, 0.7303, 0.534], ["O", 0.1219, 0.81, 0.5769], ["O", 0.8932, 0.1728, 0.4684], ["Si", 0.6235, 0.4985, 0.4136], ["O", 0.0937, 0.7932, 0.6725], ["O", 0.5057, 0.0799, 0.3958], ["Si", 0.4965, 0.5512, 0.2717], ["O", 0.3725, 0.4274, 0.7032], ["O", 0.2752, 0.0325, 0.6316], ["Si", 0.2389, 0.7365, 0.47], ["O", 0.974, 0.4671, 0.3702], ["O", 0.0718, 0.6394, 0.2159], ["O", 0.636, 0.9184, 0.8688], ["O", 0.8131, 0.3581, 0.7844], ["O", 0.3415, 0.1765, 0.2338], ["O", 0.1009, 0.3981, 0.4352], ["O", 0.0999, 0.3461, 0.5279], ["O", 0.9589, 0.2442, 0.827], ["Si", 0.4237, 0.0531, 0.4462], ["Si", 0.7818, 0.5431, 0.2689], ["Si", 0.5908, 0.703, 0.6207], ["O", 0.2404, 0.262, 0.3773], ["Si", 0.7402, 0.8547, 0.8676], ["O", 0.9821, 0.903, 0.6263], ["Hf", 0.186, 0.0585, 0.3777], ["H", 0.4113, 0.2041, 0.2091], ["H", 0.8667, 0.5167, 0.2017], ["H", 0.4155, 0.6127, 0.2109], ["H", 0.1632, 0.6473, 0.2085], ["H", 0.9154, 0.9844, 0.9179], ["H", 0.9468, 0.1643, 0.8455], ["H", 0.5866, 0.68, 0.9147], ["H", 0.4968, 0.097, 0.9266]]}, "structure_after_r2scan": {"lattice_angstrom": [[11.0, 0.0, 0.0], [-5.5, 9.526, 0.0], [0.0, 0.0, 27.803]], "sites_fractional": [["Mo", 0.1645, 0.7106, 0.0619], ["S", 0.8316, 0.3773, 0.005], ["S", 0.8329, 0.378, 0.117], ["Mo", 0.3311, 0.0434, 0.0615], ["S", 0.9987, 0.711, 0.0051], ["S", 0.9968, 0.7112, 0.1173], ["Mo", 0.1654, 0.211, 0.0611], ["S", 0.8335, 0.8798, 0.0052], ["S", 0.8313, 0.8769, 0.1174], ["Mo", 0.332, 0.5443, 0.0609], ["S", 0.9983, 0.2105, 0.0049], ["S", 0.9994, 0.2116, 0.1175], ["Mo", 0.4982, 0.878, 0.0613], ["S", 0.165, 0.545, 0.0051], ["S", 0.1657, 0.5434, 0.1173], ["Mo", 0.4983, 0.3782, 0.061], ["S", 0.1656, 0.0441, 0.005], ["S", 0.1648, 0.0443, 0.1175], ["Mo", 0.6654, 0.7112, 0.0605], ["S", 0.3316, 0.3776, 0.0047], ["S", 0.3317, 0.3776, 0.1172], ["Mo", 0.8321, 0.0447, 0.0616], ["S", 0.4982, 0.7118, 0.0046], ["S", 0.4994, 0.7113, 0.1167], ["Mo", 0.6657, 0.2108, 0.0615], ["S", 0.3298, 0.876, 0.0058], ["S", 0.3316, 0.8774, 0.1181], ["Mo", 0.8312, 0.5443, 0.061], ["S", 0.4984, 0.2103, 0.0055], ["S", 0.4985, 0.2115, 0.1175], ["Mo", 0.9987, 0.8779, 0.0612], ["S", 0.6649, 0.5438, 0.0046], ["S", 0.6643, 0.5452, 0.1169], ["Mo", 0.9989, 0.3777, 0.061], ["S", 0.6662, 0.0445, 0.0055], ["S", 0.6649, 0.044, 0.1178], ["Si", 0.1259, 0.5022, 0.3933], ["O", 0.6905, 0.7279, 0.9031], ["O", 0.5184, 0.7192, 0.4365], ["Si", 0.807, 0.004, 0.4534], ["O", 0.1528, 0.8947, 0.2469], ["O", 0.018, 0.8477, 0.3802], ["O", 0.5834, 0.5786, 0.7623], ["O", 0.6447, 0.5519, 0.2829], ["Si", 0.7448, 0.6842, 0.7799], ["Si", 0.151, 0.2433, 0.5569], ["O", 0.5312, 0.3312, 0.5473], ["Si", 0.8933, 0.5176, 0.8034], ["O", 0.4909, 0.6736, 0.3021], ["O", 0.5365, 0.1984, 0.6503], ["O", 0.1896, 0.3069, 0.6113], ["Si", 0.8028, 0.3767, 0.3569], ["O", 0.2996, 0.8756, 0.7468], ["Si", 0.6246, 0.2546, 0.7003], ["O", 0.4208, 0.5786, 0.6159], ["O", 0.6066, 0.808, 0.6626], ["O", 0.0938, 0.7205, 0.4888], ["Hf", 0.8438, 0.8945, 0.5602], ["Si", 0.9158, 0.4217, 0.6582], ["Si", 0.4836, 0.8267, 0.6853], ["O", 0.9248, 0.4606, 0.8543], ["O", 0.017, 0.0847, 0.5566], ["O", 0.9197, 0.8021, 0.522], ["Si", 0.8434, 0.2966, 0.8333], ["O", 0.4241, 0.9862, 0.2628], ["Si", 0.3318, 0.4067, 0.3557], ["Si", 0.4634, 0.9758, 0.7618], ["Si", 0.121, 0.8848, 0.6254], ["Si", 0.0851, 0.73, 0.2621], ["O", 0.749, 0.8054, 0.8132], ["O", 0.729, 0.9085, 0.4999], ["O", 0.9426, 0.3964, 0.602], ["O", 0.2756, 0.053, 0.3217], ["O", 0.1955, 0.7223, 0.2997], ["Si", 0.8711, 0.4107, 0.5525], ["O", 0.7633, 0.8061, 0.3558], ["O", 0.2499, 0.4981, 0.3611], ["Hf", 0.2636, 0.4646, 0.6572], ["O", 0.7842, 0.2896, 0.6854], ["O", 0.8965, 0.9905, 0.8778], ["O", 0.0756, 0.4828, 0.6811], ["O", 0.5006, 0.5054, 0.3793], ["O", 0.5431, 0.1314, 0.739], ["O", 0.3007, 0.6625, 0.5077], ["O", 0.466, 0.0622, 0.5701], ["O", 0.9317, 0.4079, 0.4996], ["O", 0.7788, 0.414, 0.3036], ["Hf", 0.5031, 0.7207, 0.5071], ["Si", 0.863, 0.8026, 0.3981], ["Hf", 0.8462, 0.7022, 0.665], ["Si", 0.0091, 0.3239, 0.4826], ["O", 0.5402, 0.8966, 0.7374], ["O", 0.4683, 0.552, 0.2166], ["O", 0.4871, 0.542, 0.5222], ["O", 0.8406, 0.7491, 0.7321], ["O", 0.7508, 0.2085, 0.3575], ["O", 0.3325, 0.6769, 0.6916], ["Si", 0.3027, 0.0267, 0.2652], ["O", 0.8689, 0.5389, 0.6603], ["O", 0.288, 0.0611, 0.4349], ["O", 0.5206, 0.397, 0.4579], ["O", 0.1992, 0.658, 0.4167], ["O", 0.0299, 0.6108, 0.7701], ["Si", 0.4503, 0.3841, 0.5117], ["Si", 0.6293, 0.0546, 0.3731], ["Si", 0.4307, 0.0495, 0.6269], ["O", 0.7668, 0.489, 0.214], ["O", 0.7064, 0.1879, 0.8634], ["O", 0.8847, 0.5645, 0.5523], ["Si", 0.5367, 0.4852, 0.7135], ["Hf", 0.1621, 0.6957, 0.7179], ["Si", 0.5767, 0.0274, 0.866], ["O", 0.6078, 0.7992, 0.5722], ["O", 0.4816, 0.0098, 0.9123], ["O", 0.6951, 0.9888, 0.4119], ["O", 0.4425, 0.9216, 0.6508], ["O", 0.6986, 0.4076, 0.3915], ["Hf", 0.3906, 0.7944, 0.2765], ["O", 0.7534, 0.6488, 0.4239], ["O", 0.9265, 0.6766, 0.2816], ["O", 0.6212, 0.5873, 0.6679], ["O", 0.4788, 0.9894, 0.8187], ["O", 0.9027, 0.9436, 0.4314], ["O", 0.5599, 0.9185, 0.3373], ["O", 0.3682, 0.8871, 0.4652], ["O", 0.3562, 0.7106, 0.2173], ["O", 0.37, 0.4047, 0.2999], ["Hf", 0.5726, 0.7545, 0.3689], ["O", 0.2862, 0.2675, 0.5233], ["O", 0.745, 0.7156, 0.6038], ["O", 0.6024, 0.3825, 0.7176], ["O", 0.7216, 0.2682, 0.5542], ["O", 0.5338, 0.1529, 0.4837], ["O", 0.8034, 0.5955, 0.8091], ["Si", 0.5607, 0.2031, 0.539], ["Si", 0.0033, 0.7203, 0.5341], ["O", 0.1171, 0.7993, 0.5774], ["O", 0.8965, 0.164, 0.469], ["Si", 0.6202, 0.4884, 0.4135], ["O", 0.0881, 0.7817, 0.6723], ["O", 0.5039, 0.0692, 0.3958], ["Si", 0.4949, 0.5423, 0.2723], ["O", 0.37, 0.4192, 0.703], ["O", 0.2714, 0.0222, 0.6319], ["Si", 0.2366, 0.7276, 0.4701], ["O", 0.971, 0.4581, 0.3709], ["O", 0.0659, 0.6281, 0.2165], ["O", 0.6296, 0.915, 0.8679], ["O", 0.8039, 0.3532, 0.7831], ["O", 0.3408, 0.168, 0.2356], ["O", 0.1013, 0.3918, 0.4356], ["O", 0.1024, 0.3392, 0.5282], ["O", 0.9444, 0.2329, 0.8236], ["Si", 0.4214, 0.0438, 0.4459], ["Si", 0.779, 0.5349, 0.2696], ["Si", 0.588, 0.6936, 0.6207], ["O", 0.2356, 0.2533, 0.3778], ["Si", 0.7392, 0.858, 0.8665], ["O", 0.9785, 0.8944, 0.6263], ["Hf", 0.1799, 0.0493, 0.3784], ["H", 0.4001, 0.1894, 0.2077], ["H", 0.8549, 0.5042, 0.2008], ["H", 0.4193, 0.6079, 0.2106], ["H", 0.1554, 0.6345, 0.2077], ["H", 0.9281, 0.0032, 0.9107], ["H", 0.9376, 0.1566, 0.8433], ["H", 0.6239, 0.714, 0.928], ["H", 0.4924, 0.0925, 0.9281]]}, "definitions": "The barrier for holes is the channel's valence edge less the insulator's, and that for electrons is the insulator's conduction edge less the channel's. By our own rule, the glass's valence edge passes over one filled level for every 20 anions, which in oxides usually puts it 0.2 to 0.7 eV under the highest, and with nitrogen can put it further. Its conduction edge passes over up to as many empty levels that are spread over fewer than ten atoms.", "run_times": ["r²SCAN and HSE06 on the channel in our DFT code, 2 runs (3 to 12 atoms): 8 to 30 s each on 16 vCPUs (AMD EPYC, Intel Xeon).", "melt, quench and vibrations of the glass with PET-MAD, 6 runs (105 atoms): 878 to 936 s each on 4 vCPUs (Intel Xeon).", "r²SCAN relaxation of the glass in our DFT code, 6 runs (105 atoms): 92 to 231 s each on 16 vCPUs (AMD EPYC, Intel Xeon).", "levels of the glass in our DFT code, once with HSE06 and twice with dielectric-dependent PBE0, 6 runs (105 atoms): 227 to 608 s each on 16 vCPUs (AMD EPYC, Intel Xeon).", "melt and quench of the film with PET-MAD, 16 runs (132 atoms): 794 to 2,226 s each on 4 vCPUs (AMD EPYC, Intel Xeon).", "relaxation of the sheet on the film with PET-MAD and D3, 16 runs (168 atoms): 414 to 734 s each on 4 vCPUs (AMD EPYC).", "r²SCAN+rVV10 relaxation of the stack in our DFT code, 16 runs (168 atoms): 65 to 199 s each on 16 vCPUs (AMD EPYC, Intel Xeon)."]}